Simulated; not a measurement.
{"fragment": "cod", "formula": "C8H12", "abbreviations": {"cod": "1,5-cyclooctadiene, C8H12"}, "face": "IrAl(110)", "about": "Part of a network of reactions for the thermal atomic layer deposition of IrAl on itself. The slab was cut from the crystal at rev-vdW-DF2's lattice (a = 3.006 Å), and is 6.5 Å thick, with its lowest 50% of atoms held and Al and Ir outermost. In rev-vdW-DF2 it had the lowest surface energy, by only 1 to 3%, of 8 endings of 5 low-index faces that aren't polar, each in its smallest cell, at chemical potentials midway between those of the film's equilibria with its two neighbouring solids. In rev-vdW-DF2's tests of this slab with Cl, CO and an adatom, a finer k-mesh than the energies' moved an energy of adsorption by up to 0.04 eV (2.2%), a wider cell (where the site was the same) by 0.02 eV (1.0%), and more held layers by 0.08 eV (4.1%), where the percentages are of those energies' mean size.", "method": "Plane-wave PAW DFT. rev-vdW-DF2 made the structures and vibrations, from starts that learned potentials proposed, and r²SCAN+rVV10, optB88-vdW and RPBE are single points on those structures. optB88-vdW is close kin to rev-vdW-DF2, so their agreement shows little, and RPBE has no dispersion, so it binds large fragments too weakly. A star marks what is adsorbed. Each fragment is alone in its cell on a clean face, where a film that grows is crowded and rough. Energies are electronic, with no zero-point energy unless they say so. The slab is Al32Ir32, with its lowest 32 atoms held, in a cell of 1.02 nm² by 25 Å, with a dipole correction. Its k-mesh is 2×2 shifted for structures and 3×3 for energies, which are extrapolated from a Gaussian smearing of 0.2 eV. Each energy had a search for lower electronic states. rev-vdW-DF2's also tested for a magnet, and the other methods have spin only where it found one. Free molecules and solids were relaxed in rev-vdW-DF2 too, in cells and meshes of their own, and each method has one cutoff for them and the slab. Atoms count as bonded within 1.22 times the sum of their covalent radii plus 0.1 Å, and hollows of different stacking aren't told apart. Wavenumbers are with the slab held still, so by the reduced mass the stretch of a bond to one of its atoms is too low, by up to about half where that atom is much the lighter.", "search": "The learned potential PET-MAD relaxed 112 starts, which were made by docking it at random sites. It then tried 96 changes to the lowest. Another learned potential relaxed 144 more starts. DFT relaxed 2 of the proposed structures.", "known_errors": ["Against 9 binding energies of H, O and small molecules on Ru, Rh and Ir, derived from measurements, the mean absolute error was 0.33 eV (29% of the mean size) in rev-vdW-DF2, 0.49 (43%) in r²SCAN+rVV10, 0.33 (29%) in optB88-vdW and 0.29 (25%) in RPBE. In rev-vdW-DF2, all of them were too strong. RPBE's error is mostly that of NH₃ and two alkanes, which it binds too weakly or not at all. In rev-vdW-DF2, 7 differences between them of over 0.2 eV (0.61 on average) were 25% off, and 100% had the right sign. So rev-vdW-DF2 missed our pass mark (0.2 eV and 25%, with differences under 50% off and 85% right in sign). Trends between faces are barely tested. No measured case had a halogen, a precursor or a large ligand, or was on Mo or a compound.", "A random 75 early fragments were searched again, about three times as hard and from another seed. In rev-vdW-DF2 that found a state over 0.1 eV lower (3% of a mean formation energy) in 6 of them, by at most 0.8 eV. The larger ones among them had had about 50 to 65 starts on PET-MAD, where later ones have 112."], "first_starts_that_became_something_else_on_PET-MAD": {"cyclo[CCH2CH2CHCHCH2CH2CH]* + H*": 5}, "adsorption_energy_eV": {"reaction": "cod(g) → cod*", "rev-vdW-DF2": -1.85, "r²SCAN+rVV10": -2.23, "optB88-vdW": -1.66, "RPBE": -0.12, "range": "2.11 eV, 144% of their mean size (0.57 eV without RPBE)", "signs": "agree"}, "formation_energy_eV": {"reaction": "8 CH4(g) → cod* + 10 H2(g)", "rev-vdW-DF2": 6.33, "r²SCAN+rVV10": 6.98, "optB88-vdW": 6.46, "RPBE": 9.17, "range": "2.84 eV, 39% of their mean size (0.65 eV without RPBE)", "signs": "agree"}, "desorption": {"about": "Whole, by detailed balance with an ideal gas, assuming that every collision sticks with no barrier, on 15 sites a nm². It may react sooner. The adsorbate's atoms vibrate harmonically on a rigid slab, with imaginary modes and those under 50 cm⁻¹ raised to that, which understates the entropy of what is loosely bound.", "°C": [200, 300, 400], "rev-vdW-DF2_zero_point_change_on_adsorbing_eV": 0.03, "free_energy_of_adsorption_at_10_Pa_eV": {"rev-vdW-DF2": [-0.38, -0.08, 0.22], "r²SCAN+rVV10": [-0.76, -0.46, -0.16], "optB88-vdW": [-0.19, 0.11, 0.41]}, "log10_rate_constant_per_s": {"rev-vdW-DF2": [-0.2, 3.1, 5.5], "r²SCAN+rVV10": [-4.2, -0.2, 2.6], "optB88-vdW": [1.8, 4.8, 6.9], "range": [6.0, 5.0, 4.3]}, "unbound_at_this_structure_or_too_weakly_bound_for_a_rate_in": ["RPBE"]}, "in_rev-vdW-DF2": {"bonded": "C to 1 Ir (×4)", "bonds_to_the_slab_Å": {"C1–Ir(s)": [2.22], "C3–Ir(s)": [2.23], "C11–Ir(s)": [2.22], "C13–Ir(s)": [2.23]}, "own_bonds_Å": {"C1–C3": 1.43, "C3–C5": 1.53, "C5–C8": 1.54, "C8–C11": 1.52, "C11–C13": 1.43, "C13–C15": 1.53, "C1–C18": 1.52, "C15–C18": 1.54}, "bader_charge_e": -0.4, "bader_charges_e": {"C1": -0.13, "C3": -0.1, "C5": 0.05, "C8": 0.01, "C11": -0.13, "C13": -0.11, "C15": 0.05, "C18": 0.01}, "work_function_eV": {"clean": 5.22, "with_it": 4.0}, "d_band_centre_of_the_bonded_atoms_when_clean_eV": -1.69, "largest_move_of_a_slab_atom_Å": 0.24, "wavenumbers_cm-1": "70 90 101 153 197 208 220 267 329 335 400 430 477 545 639 660 706 777 801 826 841 924 939 972 990 1001 1032 1049 1101 1157 1193 1197 1206 1208 1247 1260 1303 1310 1317 1341 1347 1360 1394 1411 1420 1431 1441 1446 2805 2806 2880 2882 2903 2905 2908 2914 2945 2947 2965 2966", "poses_and_their_eV_above_it_on_the_structures_mesh": [["C to 1 Ir (×4)", 0.0], ["C to 1 Ir (×2)", 0.32]], "structure_Å": "C1 0.00 0.00 2.03; H2 -0.21 -1.08 2.13; C3 -1.19 0.79 2.14; H4 -2.09 0.17 2.25; C5 -1.30 2.01 3.05; H6 -0.85 1.70 4.01; H7 -2.37 2.15 3.26; C8 -0.79 3.42 2.69; H9 -0.78 3.98 3.65; H10 -1.58 3.95 2.11; C11 0.55 3.71 2.03; H12 0.75 4.78 2.13; C13 1.74 2.91 2.14; H14 2.64 3.54 2.26; C15 1.84 1.69 3.05; H16 2.92 1.56 3.26; H17 1.39 2.00 4.01; C18 1.34 0.29 2.70; H19 1.32 -0.28 3.65; H20 2.12 -0.24 2.11; Ir(s) -0.61 0.62 -0.01; Ir(s) 1.16 3.08 -0.01"}, "run_times": ["a search for a fragment's poses with the learned potential PET-MAD (84 atoms): 465 s on 16 vCPUs (AMD EPYC).", "relaxations with a learned potential, and not DFT (84 atoms): 27 s on one shared H100.", "rev-vdW-DF2 relaxation of a slab, 3 runs (64 to 84 atoms): 18 to 184 s each on 16 vCPUs (AMD EPYC).", "rev-vdW-DF2 single point on a slab, with a search for lower electronic states, 3 runs (64 to 84 atoms): 13 to 1,133 s each on 16 vCPUs (AMD EPYC, Intel Xeon).", "r²SCAN+rVV10 single point on a slab, with a search for lower electronic states, 2 runs (64 to 84 atoms): 79 to 295 s each on 16 vCPUs (AMD EPYC, Intel Xeon).", "optB88-vdW single point on a slab, with a search for lower electronic states, 2 runs (64 to 84 atoms): 30 to 38 s each on 16 vCPUs (AMD EPYC).", "RPBE single point on a slab, with a search for lower electronic states, 2 runs (64 to 84 atoms): 19 to 43 s each on 16 vCPUs (AMD EPYC, Intel Xeon).", "rev-vdW-DF2 force constants of an adsorbate by finite differences in the DFT code, 4 runs (84 atoms): 309 to 1,416 s each on 16 vCPUs (AMD EPYC, Intel Xeon)."]}